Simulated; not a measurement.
{"formula": "PbSn3Te4", "space_group": "Pm-3m", "property": "Seebeck coefficient against doping and temperature", "of": {"carriers": "holes"}, "method": {"name": "Boltzmann equation at a constant relaxation time, on HSE06's bands with spin–orbit coupling, as our own script fitted them to its levels and r²SCAN's", "program": "The DFT code and BoltzTraP2 26.3.1", "known_error": "In our tests on five undoped semimetals at 300 K, it had the wrong sign in two, and missed the measured coefficients by 8 to 79 μV/K, while it gave another, Fe₂VAl, a false gap of about 1 eV. In later tests with the DFT code on ScAs and WSi₂, whose bands overlap by over 1 eV, it had the right signs, and missed their small coefficients by up to 7 μV/K. Our only test on a doped crystal whose bands overlap by over 0.1 eV in r²SCAN was Cu₃SbSe₄, which is really a semiconductor, and there it missed measured coefficients by up to 370 μV/K. The valence and conduction bands come so close near the Fermi level that the interpolation may not follow them, which our checks wouldn't show. That can put the mean conductivities about 10% off, the first set's mean coefficients about 10% or 10 μV/K, whichever is more, and the other values perhaps further."}, "notes": ["Each mass is that of one parabolic band with as many holes and the same conductivity or Seebeck coefficient. Those are of the holes alone, and count the undoped crystal's own among them.", "While one sign of carrier conducts, the coefficient depends on how the relaxation time changes with energy, and not on its length. The second set of values has scattering in proportion to the density of states, which in doped crystals missed measurements by more, nearly always falling short, and sometimes had the wrong sign. Among undoped semimetals it had the measured sign in CoSi, NbP, NbAs, TaAs and ScAs, but on r²SCAN's bands not in Fe₂VAl.", "Doping only moves the Fermi level in the static crystal's bands, which is crude at 10²¹ per cm³. Phonon drag and polarons are left out, and whether the crystal can be so doped or so heated isn't calculated.", "The remaining notes are on the crystal's structure and ground state.", "Without spin–orbit coupling, the gap in r²SCAN+rVV10 of a compound of Pb, Bi or Po can be far wider than the real one, as it is in PbTe and Bi₂Te₃."], "caution": "Some of these results are doubtful; see the notes after them.", "structure": {"cell": {"a": 6.375}, "sites": [["Pb", "1a", 0, 0, 0], ["Sn", "3c", 0, 0.5, 0.5], ["Te", "1b", 0.5, 0.5, 0.5], ["Te", "3d", 0.5, 0, 0]], "relaxed_in": "r²SCAN+rVV10", "starting_structure": "an ordered model of a disordered alloy, made by putting other elements into a structure from the Materials Project or the Crystallography Open Database and relaxing it with the learned potential PET-OMat"}, "values": {"net_doping_per_cm3": [1e+18, 1e+19, 1e+20, 1e+21], "seebeck_coefficient_microvolt_per_K": {"300 K": [-11, 34, 60, 36], "600 K": [32, 65, 137, 67], "900 K": [76, 101, 183, 89]}, "seebeck_coefficient_with_scattering_by_density_of_states_microvolt_per_K": {"300 K": [30, -6, 6, 24], "600 K": [15, 7, -6, 28], "900 K": [15, 12, -2, 23]}, "conductivity_over_relaxation_time_1e18_per_ohm_m_s": {"300 K": [4.0, 4.3, 19, 160], "600 K": [5.5, 5.8, 19, 150], "900 K": [8.0, 8.5, 19, 140]}, "undoped_seebeck_coefficient_microvolt_per_K": {"300 K": -15, "600 K": 28, "900 K": 74}, "undoped_seebeck_coefficient_with_scattering_by_density_of_states_microvolt_per_K": {"300 K": 32, "600 K": 16, "900 K": 16}, "undoped_conductivity_over_relaxation_time_1e18_per_ohm_m_s": {"300 K": 4.1, "600 K": 5.4, "900 K": 8.0}, "undoped_carriers_of_each_sign_per_cm3": {"300 K": 5.7e+18, "600 K": 1.1e+19, "900 K": 2.2e+19}, "fermi_level_below_the_valence_band_top_eV": {"300 K": [0.2, 0.25, 0.44, 0.68], "600 K": [0.21, 0.24, 0.41, 0.68], "900 K": [0.2, 0.22, 0.36, 0.66]}, "conductivity_mass_in_electron_masses": {"300 K": [0.062, 0.08, 0.15, 0.17], "600 K": [0.092, 0.1, 0.15, 0.19], "900 K": [0.12, 0.13, 0.16, 0.2]}, "seebeck_mass_in_electron_masses": {"300 K": [0.072, 0.1, 0.44, 1.2], "600 K": [0.15, 0.18, 0.59, 1.1], "900 K": [0.34, 0.37, 0.7, 1.0]}, "highest_power_factor_over_relaxation_time_1e10_W_per_m_K2_s": {"300 K": 45, "600 K": 97, "900 K": 140}, "doping_at_that_power_factor_per_cm3": {"300 K": 4e+20, "600 K": 5e+20, "900 K": 5e+20}, "seebeck_coefficient_at_that_power_factor_microvolt_per_K": {"300 K": 76, "600 K": 108, "900 K": 131}, "overlap_of_these_bands_eV": 0.23}, "ground_state": {"method": "r²SCAN+rVV10", "program": "dft", "energy_above_hull_meV_per_atom": 5, "magnetic_order": "none"}, "notes_on_the_results": {"notes": ["The bands are r²SCAN's, corrected by a fit to HSE06's own levels at 46 k-points. Near the edges the fit misses a point that is left out of it by about 6 meV, on average.", "The bands have an overlap of 0.23 eV, against an overlap of 0.14 eV in r²SCAN with spin–orbit coupling. A narrow gap or an overlap can change much with the method, and these results with it.", "Within 0.3 eV of their top, the valence bands have maxima at R (one valley, shared by 2 bands) and at a point near k = (0.45, 0.45, 0.45) (8 valleys, 0.24 eV lower). Here k is in the reciprocal axes of the conventional cell. Valleys with a barrier of under 15 meV between them count as one. Where two bands cross, the interpolation can make the crossing look like a valley.", "The sums count the calculated bands' states within 1.2 eV of the band edges, with BoltzTraP2's limit on the Fermi function's argument (fd._FD_XMAX) set to 60. For the second set, our script finds the mean squared velocity at each energy in bins of 0.005 meV, on up to eight randomly shifted k-meshes.", "BoltzTraP2 interpolated the bands from 139 k-points that symmetry leaves distinct, and misses further points near the edges by about 4 meV. As a check, the sums were repeated with those further points in the interpolation, and on a coarser mesh of the interpolated bands, each time with other random shifts. That changes the given tables of Seebeck coefficients and conductivities by 4% or less, with a coefficient's size taken as at least 86 μV/K and at most 500.", "The undoped crystal's own electrons and holes change the coefficient by 10 μV/K or more up to 10¹⁹ per cm³ at 300 K, up to 10¹⁹ at 600 K and up to 10²⁰ at 900 K, and the second set's often at heavier doping and lower temperature too. Those values, of which some even have their sign reversed, hang on the overlap, and on giving electrons and holes the same relaxation time.", "The undoped values hang on the overlap, and the coefficient above all on the assumption that electrons and holes have the same relaxation time. At 300 K the two sets disagree even in its sign, so the bands alone don't settle it.", "The highest power factor is sought among the dopings of 10¹⁷ to 10²¹ per cm³ that give the coefficient the carriers' own sign, and leave the Fermi level within 0.5 eV of the overlap. At 300 K its coefficient is under 100 μV/K in size, so the carriers' own conduction of heat would leave a poor thermoelectric."]}, "run_times": {"this_property": ["r²SCAN single point, 2 runs (8 atoms): 4 s (32 k-points) and 5 s (128 k-points) on 4 vCPUs (AMD EPYC).", "r²SCAN single point with band energies, 4 runs (8 atoms, 5×5×5 k-mesh): from 5 s (bands at 9 k-points) to 9 s (bands at 36 k-points) on 4 vCPUs (AMD EPYC), summing to 26 s.", "r²SCAN+SOC single point with band energies, 4 runs (8 atoms, 5×5×5 k-mesh): from 10 s (bands at 14 k-points) to 18 s (bands at 59 k-points) on 16 vCPUs (AMD EPYC), summing to 59 s.", "r²SCAN+SOC single point with band energies (8 atoms, 5×5×5 k-mesh, bands at 4 k-points): 14 s on 4 vCPUs (Intel Xeon).", "Gaussian-process model of a hybrid's correction to the bands, 4 runs: 1 to 2 s each on 4 vCPUs (AMD EPYC), summing to 5 s.", "HSE06+SOC single point with band energies, 4 runs (8 atoms, 3×3×3 k-mesh, light settings): from 74 s (bands at 9 k-points) to 2.0 min (bands at 12 k-points) on 16 vCPUs (AMD EPYC), summing to 6.3 min.", "BoltzTraP2, band interpolation and Boltzmann transport, 3 runs (8 atoms, 12 bands): from 13 s (163 irreducible k-points) to 34 s (139 irreducible k-points) on 4 vCPUs (AMD EPYC), summing to 62 s.", "BoltzTraP2, band interpolation and search for valleys (8 atoms, 12 bands, 139 irreducible k-points): 5 s on 4 vCPUs (AMD EPYC).", "Together these used 2.1 vCPU-hours."]}}